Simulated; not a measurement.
{"formula": "Ba2YCu4O8", "space_group": "Cmmm", "property": "the elastic constants, and the bulk, shear and Young's moduli", "method": {"name": "small strains, starting from the crystal as relaxed in vdW-DF3-opt2", "program": "VASP 6.6.1", "run_in": "vdW-DF3-opt2", "as_run": ["VASP strained the relaxed crystal, in vdW-DF3-opt2."], "by_quantity": ["bulk modulus: vdW-DF3-opt2, Hill's mean"], "in_general": "The cell is strained slightly along each independent direction, its atoms are relaxed, and the elastic constants are read from the stresses, in the ground state's own method and magnetic order. The moduli are Hill's means for a dense polycrystal at 0 K. They say how a perfect crystal gives at first, and nothing of when it yields or breaks. Our DFT code, VASP or ABINIT gives the forces and stresses, and our own scripts fit the constants to them. Outside our DFT code they also relax the atoms, and they correct VASP's stress for its cutoff."}, "notes": ["VASP strained the relaxed crystal, in vdW-DF3-opt2."], "caution": "Some of these results are doubtful; see the notes after them.", "values": {"bulk_modulus_in_GPa": 118, "shear_modulus_in_GPa": 46, "Young's_modulus_in_GPa": 121}, "structure": {"cell": {"a": 3.884, "b": 27, "c": 3.836}, "sites": [["Ba", "4i", 0, 0.1359, 0], ["Y", "2a", 0, 0, 0], ["Cu", "4j", 0, 0.287, 0.5], ["Cu", "4j", 0, 0.4379, 0.5], ["O", "4i", 0, 0.4476, 0], ["O", "4j", 0, 0.0527, 0.5], ["O", "4j", 0, 0.2172, 0.5], ["O", "4j", 0, 0.3552, 0.5]], "relaxed_in": "vdW-DF3-opt2", "starting_structure": "a measured one from the Crystallography Open Database"}, "notes_on_the_results": {"notes": ["Elastic constants in GPa (atoms relaxed under strains of about 2%, x along a and y in the plane of a and b): C₁₁ = 259, C₁₂ = 80.6, C₁₃ = 111, C₂₂ = 159, C₂₃ = 58.7, C₃₃ = 189, C₄₄ = 15.8, C₅₅ = 75.0, C₆₆ = 55.0.", "A polycrystal, by Hill's mean: bulk modulus 118 GPa, shear modulus 45.7 GPa, Young's modulus 121 GPa, Poisson's ratio 0.33. The crystal is so anisotropic that the mean is only a rough guide, since Reuss's and Voigt's bounds put the shear modulus between 38.5 and 52.9 GPa.", "A strain moves atoms by up to 0.12 Å, so a constant may depend on the strain's size."]}, "run_times": {"this_calculation": ["The learned potential PET-OMat, finite-difference Hessian to precondition DFT's relaxation, 7 runs (15 atoms): 7 to 10 s each on 4 vCPUs, summing to 61 s.", "VASP, vdW-DF3-opt2 relaxation in a fixed cell for the elastic constants, 7 runs (15 atoms, 15×15×15 k-mesh): from 1.7 h (3 steps) to 3.5 h (4 steps) on 32 vCPUs, summing to 18 h.", "VASP, vdW-DF3-opt2 single point for the elastic constants (15 atoms, 15×15×15 k-mesh): 80 min on 32 vCPUs (AMD EPYC).", "Together these used 633 vCPU-hours."]}}